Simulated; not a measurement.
{"formula": "YMnRuSi2", "space_group": "I-4m2", "property": "magnetic moments under pressure", "method": {"name": "r²SCAN, from cells of slightly less and more volume with the shape and atoms relaxed, at 0 K", "program": "dft", "known_error": "In our tests of r²SCAN on three strongly magnetic metals, the net moment's fall with pressure was within 12% of the measured one in two of them, but three times too small in YFe₂, and in 29 crystals whose d ln m/d ln V was 1 or more, another meta-GGA found no magnetic order in half, and typically differed by a factor of two in the rest."}, "notes": ["The remaining notes are on the crystal's structure and ground state.", "r²SCAN can give a metal moments that are too large, or that the real one lacks, and can choose the wrong order."], "values": {"log_moment_slope_with_log_volume": 0.93, "hydrostatic_bulk_modulus_GPa": 143}, "structure": {"cell": {"a": 3.979, "c": 10.292}, "sites": [["Y", "2a", 0, 0, 0], ["Mn", "2c", 0, 0.5, 0.25], ["Ru", "2d", 0, 0.5, 0.75], ["Si", "4e", 0, 0, 0.3806]], "relaxed_in": "r²SCAN", "starting_structure": "a calculated one from the Open Quantum Materials Database"}, "ground_state": {"method": "r²SCAN", "program": "dft", "energy_above_hull_meV_per_atom": 0, "magnetic_order": "ferromagnetic"}, "notes_on_the_results": {"notes": ["With 2% less and more volume (steps of 0.02 in ln V), and the shape and atoms relaxed, in the same magnetic order, the pressure changes by +3.00 and −2.73 GPa, which is a bulk modulus of 143 GPa. Each 1% of volume changes a by 0.33% and c by 0.35%.", "The integral of the spin density's size, which is 0.80 μB per atom, changes by −1.84% when squeezed and by +1.89% when stretched, so d ln m/d ln V is 0.93. The net moment changes by −0.010 and +0.010 μB per formula unit."]}, "run_times": {"this_property": ["r²SCAN relaxation in a fixed cell, 5 runs (5 atoms, 1,125 k-points, spin-polarised): from 9 s (2 steps) to 15 s (3 steps) on 16 vCPUs (AMD EPYC), summing to 56 s."]}}